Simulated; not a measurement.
{"formula": "YAlSe3", "space_group": "Pm", "property": "electric field gradients and quadrupole couplings", "method": {"name": "r²SCAN+rVV10", "program": "dft", "known_error": "In our tests on 74 crystals, 83 quadrupole couplings of various elements lay typically 10% from the measured ones, and within 25% four times in five, though small ones can be far off."}, "notes": ["The gradients are for atoms at rest. Vzz is the tensor's principal value of largest size. A coupling is the size of eQVzz/h, for the isotope's tabulated quadrupole moment Q (Stone, IAEA, INDC(NDS)-0833, 2021). A site's number counts its element's sites in the structure's order.", "The remaining notes are on the crystal's structure and ground state.", "The gap in r²SCAN+rVV10 is typically 20 to 30% too narrow, by our tests."], "caution": "Some of these results are doubtful; see the notes after them.", "structure": {"cell": {"a": 7.271, "b": 3.862, "c": 10.435, "beta": 106.99}, "sites": [["Y", "1a", 0, 0, 0], ["Y", "1a", 0.2979, 0, 0.378], ["Al", "1b", 0.4366, 0.5, 0.0087], ["Al", "1b", 0.58, 0.5, 0.6494], ["Se", "1a", 0.4835, 0, 0.1542], ["Se", "1a", 0.7009, 0, 0.5586], ["Se", "1b", 0.0498, 0.5, 0.2097], ["Se", "1b", 0.136, 0.5, 0.8523], ["Se", "1b", 0.246, 0.5, 0.5571], ["Se", "1b", 0.6823, 0.5, 0.8941]], "relaxed_in": "r²SCAN+rVV10", "starting_structure": "a calculated one from the Alexandria database"}, "values": {"sites": {"Y1": {"Vzz_1e21_V_per_m2": 7.74, "asymmetry": 0.9}, "Y2": {"Vzz_1e21_V_per_m2": 7.52, "asymmetry": 0.63}, "Al1": {"Vzz_1e21_V_per_m2": -1.5, "asymmetry": 0.08, "Vzz_axis": "towards a neighbouring Se", "isotope": "27Al", "quadrupole_coupling_size_MHz": 5.3, "highest_NQR_line_MHz": 1.59}, "Al2": {"Vzz_1e21_V_per_m2": -1.07, "asymmetry": 0.67, "Vzz_axis": "towards a neighbouring Se", "isotope": "27Al", "quadrupole_coupling_size_MHz": 3.78, "highest_NQR_line_MHz": 1.06}, "Se1": {"Vzz_1e21_V_per_m2": -12.1, "asymmetry": 0.74}, "Se2": {"Vzz_1e21_V_per_m2": 12.2, "asymmetry": 0.9}, "Se3": {"Vzz_1e21_V_per_m2": -3.79, "asymmetry": 0.69}, "Se4": {"Vzz_1e21_V_per_m2": 12.1, "asymmetry": 0.16}, "Se5": {"Vzz_1e21_V_per_m2": 9.75, "asymmetry": 0.84}, "Se6": {"Vzz_1e21_V_per_m2": 13.4, "asymmetry": 0.9}}}, "ground_state": {"method": "r²SCAN+rVV10", "program": "dft", "energy_above_hull_meV_per_atom": 65, "magnetic_order": "none"}, "notes_on_the_results": {"notes": ["By Löwdin's projections, Al1's p orbital along the axis of Vzz holds 0.57 electrons, and the two across it 0.55 each on average; Al2's p orbital along the axis of Vzz holds 0.57 electrons, and the two across it 0.56 each on average. These counts move charge from anions to cations, so they compare only between sites with like neighbours, and to about 0.03 electron. In our tests an imbalance of under 0.2 electron followed the gradient poorly.", "Where the asymmetry is near 1, Vzz's sign and axis say little.", "The remaining notes are on the crystal's structure and ground state.", "Another structure of this formula, one from Alexandria in space group Pm too but with its atoms arranged differently, lies 40 meV per atom below the crystal."]}, "run_times": {"this_property": ["r²SCAN+rVV10 single point with electric field gradients (10 atoms, 140 k-points): 13 s on 16 vCPUs (Intel Xeon).", "r²SCAN+rVV10 single point (10 atoms, 140 k-points): 25 s on 16 vCPUs (Intel Xeon).", "Together these used 10 vCPU-minutes."]}}